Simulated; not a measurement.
{"formula": "IrBiAs", "space_group": "P2_1/c", "property": "effective masses", "method": {"name": "r²SCAN without spin–orbit coupling or phonons, as the bare bands' conductivity masses, averaged over each edge's carriers at 300 K", "program": "The DFT code and BoltzTraP2 26.3.1"}, "notes": ["A carrier's mass is the harmonic mean over directions.", "The distance to the next band is the least at one k-point, among the states within 0.1 eV of the edge.", "Spin–orbit coupling on its heavy atoms can change the masses markedly.", "Coordinates of k are in the reciprocal axes of the conventional cell.", "The remaining notes are on the crystal's structure and ground state.", "Without spin–orbit coupling, the gap in r²SCAN of a compound of Pb, Bi or Po can be far wider than the real one, as it is in PbTe and Bi₂Te₃."], "caution": "Some of these results are doubtful; see the notes after them.", "structure": {"cell": {"a": 6.546, "b": 6.465, "c": 6.573, "beta": 113.89}, "sites": [["Ir", "4e", 0.2051, 0.0162, 0.2018], ["Bi", "4e", 0.3464, 0.6293, 0.1345], ["As", "4e", 0.1484, 0.139, 0.8288]], "relaxed_in": "r²SCAN", "starting_structure": "a calculated one from the Alexandria database"}, "values": {"electron_mass_mₑ": 0.33, "electron_masses_by_direction_mₑ": {"along b": 0.17, "at 10° from [10−1]": 0.43, "at 10° from [101]": 1.1}, "electron_density_of_states_mass_mₑ": 1.4, "effective_density_of_conduction_states_at_300_K_per_cm3": 4.3e+19, "conduction_bottom_at": "near k = (0.42, 0.46, −0.56)", "distance_to_the_next_conduction_band_eV": 0.0, "hole_mass_mₑ": 0.32, "hole_masses_by_direction_mₑ": {"at 5° from c": 0.19, "along b": 0.36, "at 5° from the normal to the bc plane": 0.81}, "hole_density_of_states_mass_mₑ": 0.99, "effective_density_of_valence_states_at_300_K_per_cm3": 2.5e+19, "valence_top_at": "near k = (0.44, 0, −0.26)", "distance_to_the_next_valence_band_eV": 0.31}, "ground_state": {"method": "r²SCAN", "program": "dft", "energy_above_hull_meV_per_atom": 0, "magnetic_order": "none"}, "notes_on_the_results": {"notes": ["HSE06 puts the conduction bottom at zone-boundary point k = (0.5, 0.5, −0.5), so the electrons' masses may differ from these.", "The gap of these bands, 0.19 eV, is well under HSE06's with spin–orbit coupling, 0.34, so a light band's mass is probably too light."], "on_the_method": {"known_error": "These bands' gap is far from HSE06's, which our tests don't cover, and a light band's mass can then be off by a factor of two or more."}}, "run_times": {"this_property": ["r²SCAN single point with band energies, 6 runs (12 atoms, 96 k-points): from 8 s (bands at 65 k-points) to 32 s (bands at 277 k-points) on 16 vCPUs (AMD EPYC), summing to 2.0 min.", "r²SCAN single point with band energies (12 atoms, 96 k-points, bands at 2 k-points): 15 s on 4 vCPUs (AMD EPYC).", "BoltzTraP2, band interpolation and Boltzmann transport (12 atoms, 5 bands, 767 irreducible k-points): 33 s on 4 vCPUs (AMD EPYC).", "Together these used 35 vCPU-minutes."]}}